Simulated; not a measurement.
{"formula": "ZrSi64", "space_group": "P-43m", "property": "orbital make-up of the electronic states", "method": {"name": "r²SCAN, with Löwdin's projections of the states", "program": "our DFT code", "known_error": "In our tests on 61 crystals, our DFT code and VASP agreed within 0.05 eV on a centre and 1 point on a share nine times in ten, but another choice of orbitals often changes a share by 10 to 60% of itself, and typically moves a centre by 0.1 eV, or by 0.3 for an early metal's d and 0.7 for a metal's p."}, "notes": ["Our DFT code projects the states on free atoms' orbitals, made orthogonal by Löwdin's method, and our own script averages over energy, so counts and shares are approximate.", "A shell's centre is the mean energy of the middle 80% of its filled states, over all its element's atoms, and its marks are the means around their 10% and 90% points. Its count includes its share of the bonds, so a formally empty shell has one too.", "Energies are from the Fermi level, and states are counted down to −17 eV. A shell may have gaps between its marks, so its centre is a mean and needn't be a level. Weight in a distant band can pull a mark far out, and the centre too.", "Densities of states are of both spins, and are converged to about 5%, except beside narrow peaks and in dips. Those at the Fermi level are averaged over about 0.1 eV, so beside a steep edge they take in its tail.", "The rest of the states lies in shells that aren't named, such as most elements' outer s, or in no orbital, as between the atoms. Most metals' empty p shells aren't projected on, so their neighbours' counts and shares take in part of that weight.", "The remaining notes are on the crystal's structure and ground state.", "r²SCAN can give a metal moments that are too large, or that the real one lacks, and can choose the wrong order."], "structure": {"cell": {"a": 10.927}, "sites": [["Zr", "1a", 0, 0, 0], ["Si", "4e", 0.1332, 0.1332, 0.1332], ["Si", "4e", 0.2553, 0.2553, 0.2553], ["Si", "4e", 0.6251, 0.6251, 0.6251], ["Si", "4e", 0.7498, 0.7498, 0.7498], ["Si", "6f", 0.2573, 0, 0], ["Si", "6g", 0.2502, 0.5, 0.5], ["Si", "12h", 0.2501, 0.5, 0], ["Si", "12i", 0.126, 0.126, 0.6239], ["Si", "12i", 0.3762, 0.3762, 0.1237]], "relaxed_in": "r²SCAN", "starting_structure": "a calculated one from the Open Quantum Materials Database"}, "values": {"filled_shells": {"Zr 4d": {"electrons_per_atom": 3.7, "centre_eV": -3.34, "lower_mark_eV": -8.6, "upper_mark_eV": -0.3}, "Si 3p": {"electrons_per_atom": 2.8, "centre_eV": -4.47, "lower_mark_eV": -9.3, "upper_mark_eV": -2.1}}, "states_at_the_fermi_level_per_eV_per_atom": 0.11, "mean_states_per_eV_per_atom_in_ranges_from_the_fermi_level": {"−1.5 to 0 eV": 0.083, "−0.3 to 0 eV": 0.11, "0 to 0.3 eV": 0.17, "0 to 1.5 eV": 0.31}, "shares_at_the_fermi_level_percent": {"Si 3p": 54, "Zr 4d": 18, "the rest": 28}, "states_at_the_fermi_level_per_eV_per_atom_of_its_element": {"Zr 4d": 1.32, "Si 3p": 0.062}}, "ground_state": {"method": "r²SCAN", "program": "our DFT code", "energy_above_hull_meV_per_atom": 64, "magnetic_order": "ferromagnetic"}, "notes_on_the_results": {"notes": ["Within 1.5 eV of the Fermi level the density of states, per eV and atom and averaged over about 0.1 eV, is highest (0.70) at the upper end of that range. Unaveraged, it is under 0.002, as in a gap or a very light band, from about −0.95 to −0.70 eV."]}, "run_times": {"this_property": ["Our DFT code, r²SCAN single point with density of states (65 atoms, 4×4×4 k-mesh, 6×6×6 k-mesh for the density of states, spin-polarised): 7.2 min on 16 vCPUs (AMD EPYC)."]}}